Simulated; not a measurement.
{"formula": "Nb4W3Rh", "space_group": "Pmmm", "property": "orbital make-up of the electronic states", "method": {"name": "r²SCAN, with Löwdin's projections of the states", "program": "our DFT code", "known_error": "In our tests on 61 crystals, our DFT code and VASP agreed within 0.05 eV on a centre and 1 point on a share nine times in ten, but another choice of orbitals often changes a share by 10 to 60% of itself, and typically moves a centre by 0.1 eV, or by 0.3 for an early metal's d and 0.7 for a metal's p."}, "notes": ["Our DFT code projects the states on free atoms' orbitals, made orthogonal by Löwdin's method, and our own script averages over energy, so counts and shares are approximate.", "A shell's centre is the mean energy of the middle 80% of its filled states, over all its element's atoms, and its marks are the means around their 10% and 90% points. Its count includes its share of the bonds, so a formally empty shell has one too.", "Energies are from the Fermi level, and states are counted down to −12 eV, or −17 for Nb 4d and W 5d. A shell may have gaps between its marks, so its centre is a mean and needn't be a level. Weight in a distant band can pull a mark far out, and the centre too.", "Densities of states are of both spins, and are converged to about 5%, except beside narrow peaks and in dips. Those at the Fermi level are averaged over about 0.1 eV, so beside a steep edge they take in its tail.", "The rest of the states lies in shells that aren't named, such as most elements' outer s, or in no orbital, as between the atoms. Most metals' empty p shells aren't projected on, so their neighbours' counts and shares take in part of that weight.", "These states are calculated without spin–orbit coupling, which would split W 5d."], "structure": {"cell": {"a": 3.23, "b": 4.559, "c": 9.039}, "sites": [["Nb", "1a", 0, 0, 0], ["Nb", "1c", 0, 0, 0.5], ["Nb", "2r", 0, 0.5, 0.2503], ["W", "1f", 0.5, 0.5, 0], ["W", "2s", 0.5, 0, 0.2542], ["Rh", "1h", 0.5, 0.5, 0.5]], "relaxed_in": "r²SCAN", "starting_structure": "a calculated one from the Alexandria database"}, "values": {"filled_shells": {"Nb 4d": {"electrons_per_atom": 4.2, "centre_eV": -2.56, "lower_mark_eV": -4.6, "upper_mark_eV": -0.8}, "W 5d": {"electrons_per_atom": 5.0, "centre_eV": -2.26, "lower_mark_eV": -4.2, "upper_mark_eV": -0.7}, "Rh 4d": {"electrons_per_atom": 8.2, "centre_eV": -3.46, "lower_mark_eV": -4.8, "upper_mark_eV": -1.5}}, "states_at_the_fermi_level_per_eV_per_atom": 0.63, "mean_states_per_eV_per_atom_in_ranges_from_the_fermi_level": {"−1.5 to 0 eV": 0.95, "−0.3 to 0 eV": 0.55, "0 to 0.3 eV": 0.63, "0 to 1.5 eV": 0.71}, "shares_at_the_fermi_level_percent": {"Nb 4d": 37, "W 5d": 36, "Rh 4d": 13, "the rest": 14}, "states_at_the_fermi_level_per_eV_per_atom_of_its_element": {"Nb 4d": 0.47, "W 5d": 0.61, "Rh 4d": 0.65}}, "ground_state": {"method": "r²SCAN", "program": "our DFT code", "energy_above_hull_meV_per_atom": 58, "magnetic_order": "none"}, "notes_on_the_results": {"notes": ["Within 1.5 eV of the Fermi level the density of states, per eV and atom and averaged over about 0.1 eV, is highest (1.42) at −1.15 eV. Within 1.5 eV of the Fermi level it is lowest (0.53) at −0.20 eV."]}, "run_times": {"this_property": ["Our DFT code, r²SCAN single point with density of states (8 atoms, 352 k-points, 2,400-point k-mesh for the density of states): 23 s on 16 vCPUs (AMD EPYC)."]}}